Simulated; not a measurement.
{"formula": "Mg", "space_group": "P6_3/mmc", "property": "a first look at the mean thermal expansion and, from orthorhombic up, each axis's", "method": {"name": "quasi-harmonic phonons in a learned potential, starting from the crystal as relaxed in r²SCAN", "program": "the learned potential PET-OMat", "settings": {"potential": "PET-OMat"}, "run_in": "PET-OMat", "by_quantity": ["bulk modulus: PET-OMat, Reuss's bound at 300 K, on a structure that the potential relaxed and DFT didn't", "Grüneisen parameter: PET-OMat, quasi-harmonic to first order, on a structure that the potential relaxed and DFT didn't, at 300 K", "heat capacity: PET-OMat, quasi-harmonic to first order, at constant pressure, on a structure that the potential relaxed and DFT didn't, at 300 K", "linear thermal expansion: PET-OMat, quasi-harmonic to first order, on a structure that the potential relaxed and DFT didn't, at 300 K; a mean over directions"], "in_general": "The potential, not DFT, relaxes the crystal, whose phonons are calculated with it pulled and pushed. Grüneisen's relation gives the expansion, at the volume of 0 K. A potential's phonons can change erratically with strain. Which axis expands most is often wrong. The potential gives the forces and stresses. Our own scripts relax the crystal and take its compliance and force constants by finite differences, phonopy interpolates those, and the scripts sum over the modes.", "caveats": ["This first-order formula was chosen here over the full quasi-harmonic one because it matched measured expansions better, and this crystal may have been among those compared."]}, "values": {"mean_linear_thermal_expansion_at_300_K_by_a_learned_potential_in_10⁻⁶/K": 31.3, "mean_linear_thermal_expansion_from_300_to_1000_K_by_a_learned_potential_in_10⁻⁶/K": null, "mean_Grüneisen_parameter_at_300_K_by_a_learned_potential": 1.62, "thermal_pressure_coefficient_at_300_K_by_a_learned_potential_in_MPa/K": 2.77, "Reuss_bulk_modulus_at_300_K_by_a_learned_potential_in_GPa": "26.6 (and 31.4 at 0 K without vibrations)", "heat_capacity_at_constant_pressure_at_300_K_by_a_learned_potential_in_J/(K·mol_of_atoms)": 24.7, "thermal_expansion_along_a_at_300_K_by_a_learned_potential_in_10⁻⁶/K": 29.4, "thermal_expansion_along_b_at_300_K_by_a_learned_potential_in_10⁻⁶/K": 29.4, "thermal_expansion_along_c_at_300_K_by_a_learned_potential_in_10⁻⁶/K": 35.0}, "structure": {"cell": {"a": 3.18, "c": 5.156}, "sites": [["Mg", "2c", "1/3", "2/3", 0.25]], "relaxed_in": "r²SCAN", "starting_structure": "a measured one from the Crystallography Open Database"}, "notes_on_the_results": {"notes": ["Thermal expansion, quasi-harmonic to first order, in the learned potential PET-OMat, which learned PBE. The potential itself relaxed the crystal, to 22.62 Å³ per atom, and every value here is for that structure, which DFT didn't relax. The phonons are on a dense mesh, with the crystal pulled and pushed a little. The axes are those of its cell in P6_3/mmc, with a = 3.18 and c = 5.16 Å. The values along them are very unsure: the length of our pulls alone can part two equivalent directions by 10 × 10⁻⁶/K, as it did when hcp Zr was treated as orthorhombic. It leaves out electrons, spins, defects, melting and other changes of phase, and any anharmonicity beyond the modes' shift with strain.", "At 300 K the mean linear coefficient is 31.3 × 10⁻⁶/K: 29.4 across c and 35.0 along c. The mean coefficient is 20.5 at 100 K, 29.1 at 200 K, 32.1 at 400 K and 32.5 at 500 K. By 700 K its length along an axis has changed by over 1.7%, beyond which this first-order theory isn't trusted. At face value, and if the crystal stays solid, it gives an average of 32.6 from 300 to 1000 K, which isn't counted as a result. The modes and the stiffness are kept as at 0 K, so a real crystal's coefficient usually rises further when hot.", "At 300 K the coefficient is the mean Grüneisen parameter, 1.62, times the heat capacity, 1.71 J/(K cm³), over three times the bulk modulus, 29.5 GPa by Reuss's bound, all at the volume that zero-point motion gives at 0 K. The first two multiply to the thermal pressure coefficient, by which the pressure rises at fixed volume: 2.77 MPa/K.", "The lowest third of the modes, at 116 cm⁻¹ on average, have a Grüneisen parameter of 1.40, and add 9.3 × 10⁻⁶/K to the mean coefficient. For the middle third (166 cm⁻¹) those are 1.64 and 10.6, and for the highest (218 cm⁻¹) 1.84 and 11.4.", "If the cell were held, the thermal pressure would grow by 2.76 across c and 2.78 along c, in MPa/K. The compliances that turn that into strain, at the volume of 0 K, are S₁₁ + S₁₂ = 15.4, S₁₃ = −4.78 and S₃₃ = 22.1 per TPa.", "Zero-point motion changes the static crystal's volume by +1.20%, and warming to 300 K by a further +1.96%. That takes the bulk modulus from the static crystal's 31.4 GPa to 26.6. The heat capacity at 300 K is 23.6 J/(K·mol of atoms) at constant volume, and 24.7 at constant pressure."], "on_the_method": {"caveats": ["The phonons are on a dense mesh, with the crystal pulled and pushed a little. The axes are those of its cell in P6_3/mmc, with a = 3.18 and c = 5.16 Å. The values along them are very unsure: the length of our pulls alone can part two equivalent directions by 10 × 10⁻⁶/K, as it did when hcp Zr was treated as orthorhombic. It leaves out electrons, spins, defects, melting and other changes of phase, and any anharmonicity beyond the modes' shift with strain."]}}, "run_times": {"this_calculation": ["The learned potential PET-OMat, relaxation (2 atoms): 10 s on 4 vCPUs (AMD EPYC).", "The learned potential PET-OMat, relaxation, and quasi-harmonic phonons in supercells (2-atom unit cell): 26 s on 4 vCPUs (AMD EPYC).", "Together these used 2.4 vCPU-minutes."]}}